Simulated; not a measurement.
{"formula": "Sc4CoRh3", "space_group": "Pmmm", "property": "plasma frequency and Fermi velocity", "method": {"name": "r²SCAN", "program": "The DFT code and BoltzTraP2 26.3.1", "known_error": "In our tests on 28 metals, its plasma frequencies missed the measured ones by 13% in the median and were mostly too high, most of all in the magnets Fe and FeSn, at 1.7 and 2.6 times the measured."}, "notes": ["BoltzTraP2 interpolated the bands from 915 irreducible k-points. The sums over the Fermi surface are at 300 K, without spin–orbit coupling. The plasma frequency is Drude's, unscreened. All electrons are taken to have one mean free path λ, which isn't calculated. Correlations that make electrons heavier are left out.", "These are the figures of the magnetic order that is given, and can change much with that order.", "The remaining notes are on the crystal's structure and ground state.", "r²SCAN puts the magnetic metals Cr, Fe and Co too low in energy beside many of their compounds, so one that has been made can seem unstable, most of all where that element is among its competing phases.", "r²SCAN can give a metal moments that are too large, or that the real one lacks, and can choose the wrong order."], "structure": {"cell": {"a": 3.183, "b": 4.527, "c": 9.071}, "sites": [["Sc", "1a", 0, 0, 0], ["Sc", "1c", 0, 0, 0.5], ["Sc", "2r", 0, 0.5, 0.246], ["Co", "1f", 0.5, 0.5, 0], ["Rh", "1h", 0.5, 0.5, 0.5], ["Rh", "2s", 0.5, 0, 0.2499]], "relaxed_in": "r²SCAN", "starting_structure": "a calculated one from the Alexandria database"}, "values": {"plasma_frequency_eV": 3.55, "rms_fermi_velocity_1e5_m_per_s": 5.2, "resistivity_times_mean_free_path_1e-16_ohm_m2": 23.1, "lowest_plasma_frequency_eV": 2.88, "highest_plasma_frequency_eV": 3.85, "resistivity_times_mean_free_path_along_best_axis_1e-16_ohm_m2": 21.4, "resistivity_times_mean_free_path_along_worst_axis_1e-16_ohm_m2": 27.1}, "ground_state": {"method": "r²SCAN", "program": "dft", "energy_above_hull_meV_per_atom": 3, "magnetic_order": "antiferromagnetic"}, "notes_on_the_results": {"notes": ["The plasma frequency is 3.85 eV along b, 3.83 along c and 2.88 along a, with a root mean square of 3.55. On their own k-mesh, these sums have 0.29 states per eV and atom at the Fermi level.", "The resistivity times λ is 21.4 × 10⁻¹⁶ Ω m² along b, 21.6 along c and 27.1 along a, with a harmonic mean of 23.1."]}, "run_times": {"this_property": ["r²SCAN single point with band energies, 9 runs (16 atoms, 320 k-points, spin-polarised): from 37 s (bands at 305 k-points) to 84 s (bands at 320 k-points) on 16 vCPUs (AMD EPYC), summing to 8.9 min.", "BoltzTraP2, band interpolation and Boltzmann transport, 4 runs (16 atoms): from 8 s (24 bands, 65 irreducible k-points) to 14 s (26 bands, 915 irreducible k-points) on 4 vCPUs (AMD EPYC), summing to 41 s.", "Together these used 2.4 vCPU-hours."]}}